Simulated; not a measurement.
{"subject": "Diffusion of one In adatom on Co(10-10)", "series": ["Adatoms on Co(10-10), in which the adatom changes", "In adatoms on metals' hcp (10-10) faces, in which the substrate's metal changes"], "substrate": "The cell has Co₆₄ and one adatom, in 10.06 × 8.18 Å at 90°, and is 23.1 Å high. It was cut from the hcp crystal (a = 2.516 Å in RPBE, and r²SCAN+rVV10's c/a of 1.626), with close-packed rows along x, and its lowest 24 atoms are held. In RPBE the slab's moments of over 0.3 μB are all parallel. The clean slab was relaxed in each semilocal method, also from one random shake, which found nothing lower by over 0.02 eV. No other reconstruction was tried, whatever the real face does.", "method": {"RPBE": "Plane-wave PAW in the DFT code, with a cutoff of 420 eV (the middle of a smooth one), 3 × 4 k-points shifted off Γ, Gaussian smearing of 0.15 eV extrapolated to zero, and a dipole correction. Spin is collinear, with a free moment. Each site and saddle is converged to 0.03 eV/Å on DFT's own forces, and each saddle's DFT curvature along its path is negative or nearly zero, unless a doubt says otherwise. Forces had an SCF tolerance of 1e-6 eV an atom, which is looser than the default. Each energy had the default, and the program's search for lower electronic states. In a magnetic slab that search keeps the order of the slab's moments.", "r²SCAN+rVV10": "Converged in the same way at its own lattice constant (-2.1%), with a cutoff of 510 eV. Its points began at RPBE's, and it had no search of its own for other sites or paths.", "search": "The learned potential PET-OMat-S v1.0.0, corrected to this case's 26 RPBE points, proposed the structures. From 8 unlike places it found 1 site and traced 2 paths between sites, and 1 exchange with one surface atom, of which DFT followed the lowest if it came within about 0.6 eV of the hops. Every energy here is DFT's, but which sites a saddle joins, and the stability of each point in other directions, rest on that corrected potential. An exchange that DFT didn't follow can still end far below the adatom's lowest site.", "left_out": "The energies have no zero-point or thermal part, and no spin–orbit coupling. The cell is neutral, and the surface has no defects but those named."}, "known_errors": ["Against 87 measured barriers on flat faces, mostly of metals, r²SCAN+rVV10's median error is 26% (0.08 eV), more often too high than too low, which misses our mark of 20%. Between cases that share an adatom or a substrate and differ by over 0.1 eV, it has the right order in 169 of 186 pairs, with a mean error of 47% of the mean difference. The measurements have errors too, and those of different laboratories sometimes differ severalfold. On the 67 that all three have, the median errors are 25% in r²SCAN+rVV10, 26% in PBEsol and 19% in RPBE.", "Against 26 measured adsorption energies of metal atoms, nearly all on metals, r²SCAN+rVV10's median error is 26% (0.53 eV; always guessing the measured median gives 15%), and it binds too strongly in 21. That misses our mark of 10%.", "A harder search from other starts, begun on another potential, was made for 24 random cases of this sort. It changed none of 31 barriers by over 0.03 eV, and 2 more had a value in only one of the searches. Rearranged structures are only met by chance, and it met one over 0.1 eV below the usual search's lowest in 1 of those cases. In one its lowest site was 1.6 eV (20%) higher.", "In 15 random cases on flat metals, two more layers with a finer k-mesh and more vacuum changed barriers by a mean of 0.01 eV (2% of their mean size) and at most 0.03 eV, and adsorption energies by a mean of 0.04 eV (1% or less of their mean size) and at most 0.14 eV. In 1 case the larger cell gave no barrier. In one more the two cells' lowest sites were unlike structures, 2.8 eV apart.", "In 11 random cases on flat metals, a wider cell changed barriers by a mean of 0.01 eV (3% of their mean size) and at most 0.07 eV, and adsorption energies by a mean of 0.04 eV (1% of their mean size) and at most 0.11 eV. In one more the two cells' lowest sites were unlike structures, 1.1 eV apart."], "meanings": "An adsorption energy is from the clean slab and the free atom, and is negative where the atom binds. A barrier for hopping is the highest saddle on the lowest route that was found from the adatom's lowest site to a copy of it, less that site's energy. A structure counts as rearranged, and not as a site, if an atom of the slab has left its place, or if the adatom lies over 2 Å below where it would touch the slab from above (by covalent radii).", "energies_eV": {"barrier for hopping, in the easiest direction": {"RPBE": 0.068, "r²SCAN+rVV10": 0.061}, "barrier for hopping, in any other direction": {"RPBE": 0.441, "r²SCAN+rVV10": 0.577}, "adsorption energy": {"RPBE": -2.699, "r²SCAN+rVV10": -3.445}}, "rates_per_second": {"about": "At 25, 100, 250 and 400 °C, for crossing one copy of that saddle from the site that its barrier counts from, by transition-state theory with no tunnelling or recrossing. Every method takes RPBE's prefactors, which treat the adatom alone, on a held slab, as a quantum harmonic oscillator. The prefactors haven't been checked against measurements, and an error of 0.1 eV in a barrier changes a rate 49-fold at 25 °C and 5.6-fold at 400 °C.", "hopping, in the easiest direction": {"prefactor": "1.4e12, 1.4e12, 1.4e12, 1.4e12 (from vibrations of 1.0, 2.0 and 2.9 THz at the site, and 1.3 and 3.0 THz across the saddle)", "RPBE": "1.0e11, 1.7e11, 3.2e11, 4.4e11", "r²SCAN+rVV10": "1.3e11, 2.1e11, 3.7e11, 5.0e11"}, "hopping, in any other direction": {"prefactor": "1.8e12, 1.8e12, 1.8e12, 1.8e12 (from vibrations of 1.0, 2.0 and 2.9 THz at the site, and 1.1 and 2.8 THz across the saddle)", "RPBE": "6.4e4, 2.0e6, 1.0e8, 9.1e8", "r²SCAN+rVV10": "3.2e2, 2.9e4, 5.0e6, 8.7e7"}}, "routes_in_RPBE": {"barrier for hopping, in the easiest direction": "The route runs along the close-packed rows. On the corrected potential the route has 1 move, of 2.5 Å, and advances by (-2.5, 0.0) Å.", "barrier for hopping, in any other direction": "The route runs across the close-packed rows. On the corrected potential the route has 1 move, of 4.1 Å, and advances by (0.0, 4.1) Å."}, "sites_and_saddles_in_RPBE": {"lowest site": {"place": "a long bridge, in the trough", "nearest_neighbours_A": "2 Co at 2.75, 2 Co at 2.79", "height_over_the_clean_slab's_outermost_atom_A": 1.83, "most_displaced_atom_of_the_slab": "Co, by 0.03 Å", "adatom's_Bader_charge_e": 0.29, "adatom's_Hirshfeld_moment_muB_along_the_top_layer's": -0.14, "change_in_the_work_function_eV": -0.21, "atoms_around_the_adatom_A": "In 0.00 0.00 0.00; Co 0.00 -2.07 -1.81; Co 0.00 2.07 -1.81; Co 1.28 0.00 -2.48; Co -1.28 0.00 -2.48; Co 2.50 -2.04 -1.81; Co 2.50 2.04 -1.81; Co -2.50 -2.04 -1.81; Co -2.50 2.04 -1.81"}, "saddle of the hop in the easiest direction": {"energy_over_the_lowest_site_eV": 0.068, "place": "a hollow of the trough", "nearest_neighbours_A": "1 Co at 2.62, 2 Co at 2.99, 2 Co at 3.03", "height_over_the_clean_slab's_outermost_atom_A": 1.88, "most_displaced_atom_of_the_slab": "Co, by 0.12 Å", "adatom's_Bader_charge_e": 0.28, "adatom's_Hirshfeld_moment_muB_along_the_top_layer's": -0.16, "change_in_the_work_function_eV": -0.18, "adatom's_rough_share_of_the_motion_along_the_path": 0.97, "atoms_around_the_adatom_A": "In 0.00 0.00 0.00; Co 0.05 0.00 -2.62; Co -1.19 -2.03 -1.84; Co -1.19 2.03 -1.84; Co 1.29 -2.03 -1.84; Co 1.29 2.03 -1.84; Co -2.45 0.00 -2.48; Co 2.56 0.00 -2.48"}, "saddle of the hop in another direction": {"energy_over_the_lowest_site_eV": 0.441, "place": "a short bridge, on a row", "nearest_neighbours_A": "1 Co at 2.69, 1 Co at 2.70", "height_over_the_clean_slab's_outermost_atom_A": 2.36, "most_displaced_atom_of_the_slab": "Co, by 0.03 Å", "adatom's_Bader_charge_e": 0.36, "adatom's_Hirshfeld_moment_muB_along_the_top_layer's": -0.1, "change_in_the_work_function_eV": -0.46, "adatom's_rough_share_of_the_motion_along_the_path": 0.98, "atoms_around_the_adatom_A": "In 0.00 0.00 0.00; Co 1.26 0.01 -2.38; Co -1.28 0.01 -2.38; Co -0.01 -2.03 -2.96; Co -0.01 2.05 -2.96; Co 2.50 -2.04 -2.97; Co 2.50 2.06 -2.98; Co -2.52 -2.04 -2.97; Co -2.52 2.05 -2.97; Co 3.75 0.01 -2.35"}}, "clean_surface": {"work_function_eV": {"RPBE": 4.54, "r²SCAN+rVV10": 4.82}, "top_layer's_d_band_centre_from_the_Fermi_level_eV": {"RPBE": {"Co": -1.37}}, "largest_Hirshfeld_moment_of_an_atom_muB": {"RPBE": 1.88, "r²SCAN+rVV10": 1.96}}, "free_atom": {"moment_muB": {"RPBE": 1.0, "r²SCAN+rVV10": 1.0}}, "run_times": ["r²SCAN+rVV10 relaxation of a bulk metal in the DFT code (2 atoms): 14 s on 8 vCPUs (AMD EPYC).", "r²SCAN+rVV10 relaxation of a clean slab (64 atoms): 392 s on 16 vCPUs (AMD EPYC).", "RPBE relaxation of a bulk metal in the DFT code (2 atoms): 13 s on 8 vCPUs (AMD EPYC).", "RPBE relaxation of a clean slab, 2 runs (64 atoms): 38 to 169 s each on 16 vCPUs (AMD EPYC).", "search for sites and paths on the learned potential PET-OMat-S v1.0.0 (65 atoms): 182 s on 8 vCPUs (AMD EPYC).", "RPBE single points that steer the search in the DFT code, 4 runs (65 atoms): 10 to 14 s each on one H100.", "search for sites and paths on the learned potential PET-OMat-S v1.0.0, corrected to the DFT points so far, 4 runs (65 atoms): 51 to 191 s each on 8 vCPUs (AMD EPYC, Intel Xeon).", "RPBE points that settle a minimum, and its search for lower states, in the DFT code (65 atoms): 31 s on one H100.", "RPBE points that settle a saddle, and its search for lower states, in the DFT code, 4 runs (65 atoms): 31 to 45 s each on one H100.", "RPBE single point of a clean slab, with the search for lower states, in the DFT code (64 atoms): 175 s on 16 vCPUs (AMD EPYC).", "RPBE states of a free atom in the DFT code (1 atoms): 86 s on 8 vCPUs (AMD EPYC).", "RPBE single points for the adatom's vibrations in the DFT code, 3 runs (65 atoms): 22 to 25 s each on one H100.", "r²SCAN+rVV10 single point of a clean slab, with the search for lower states, in the DFT code (64 atoms): 408 s on 16 vCPUs (AMD EPYC).", "r²SCAN+rVV10 states of a free atom in the DFT code (1 atoms): 201 s on 8 vCPUs (AMD EPYC).", "r²SCAN+rVV10 points that settle a minimum, and its search for lower states, in the DFT code (65 atoms): 44 s on one H100.", "r²SCAN+rVV10 points that settle a saddle, and its search for lower states, in the DFT code, 2 runs (65 atoms): 40 to 58 s each on one H100."]}